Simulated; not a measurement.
{"formula": "KTl2LaCl6", "space_group": "P2_1/c", "property": "orbital make-up of the electronic states", "method": {"name": "r²SCAN+rVV10, with Löwdin's projections of the states", "program": "our DFT code", "known_error": "In our tests on 61 crystals, our DFT code and VASP agreed within 0.05 eV on a centre and 1 point on a share nine times in ten, but another choice of orbitals often changes a share by 10 to 60% of itself, and typically moves a centre by 0.1 eV, or by 0.3 for an early metal's d and 0.7 for a metal's p."}, "notes": ["Our DFT code projects the states on free atoms' orbitals, made orthogonal by Löwdin's method, and our own script averages over energy, so counts and shares are approximate.", "A shell's centre is the mean energy of the middle 80% of its filled states, over all its element's atoms, and its marks are the means around their 10% and 90% points. Its count includes its share of the bonds, so a formally empty shell has one too.", "Energies are from the valence-band top, and states are counted down to −12 eV, or −17 for K 3p, Tl 6s, Tl 6p, La 5d and Cl 3p. A shell may have gaps between its marks, so its centre is a mean and needn't be a level. Weight in a distant band can pull a mark far out, and the centre too.", "The shares of the highest filled and the lowest empty state are means over any states that are degenerate with them. Those within 0.3 eV can differ, since a flatter band nearby can outweigh that state.", "The rest of the states lies in shells that aren't named, such as most elements' outer s, or in no orbital, as between the atoms. Most metals' empty p shells aren't projected on, so their neighbours' counts and shares take in part of that weight.", "The d shell of La is wide enough to take in part of the neighbours' states, so its weight in the filled states can be too high.", "The f shell of La is empty in the free atom, so its count is mixed in from other states, and its weight in the filled states depends much on the projection.", "r²SCAN puts the empty f levels of La too low, so their share of the lowest empty states can be too high.", "These states are calculated without spin–orbit coupling, which would split Tl 6p.", "The remaining notes are on the crystal's structure and ground state.", "Without spin–orbit coupling, the gap in r²SCAN+rVV10 of a halide of Tl or Pb is typically about 10% too narrow.", "With spin–orbit coupling a gap in r²SCAN+rVV10 is usually too narrow, so it needn't be nearer the real one than the gap without."], "values": {"filled_shells": {"K 3p": {"electrons_per_atom": 6.0, "centre_eV": -11.58, "lower_mark_eV": -11.7, "upper_mark_eV": -11.5}, "Tl 6s": {"electrons_per_atom": 1.9, "centre_eV": -2.8, "lower_mark_eV": -4.1, "upper_mark_eV": -0.2}, "Tl 6p": {"electrons_per_atom": 0.7, "centre_eV": null, "lower_mark_eV": null, "upper_mark_eV": -1.3}, "La 5d": {"electrons_per_atom": 1.5, "centre_eV": null, "lower_mark_eV": null, "upper_mark_eV": -1.4}, "La 4f": {"electrons_per_atom": 0.2, "centre_eV": -1.31, "lower_mark_eV": -1.9, "upper_mark_eV": -0.7}, "Cl 3p": {"electrons_per_atom": 5.5, "centre_eV": -1.59, "lower_mark_eV": -2.6, "upper_mark_eV": -0.8}}, "shares_within_0.3_eV_of_the_valence_band_top_percent": {"Cl 3p": 61, "Tl 6s": 34, "La 5d": 2, "Tl 6p": 1, "La 4f": 1, "the rest": 1}, "shares_within_0.3_eV_of_the_conduction_band_bottom_percent": {"La 4f": 93, "Tl 6p": 4, "Cl 3p": 2, "La 5d": 1, "the rest": 2}, "shares_of_the_highest_filled_state_percent": {"Cl 3p": 65, "Tl 6s": 33, "Tl 6p": 1, "La 4f": 1, "the rest": 1}, "shares_of_the_lowest_empty_state_percent": {"La 4f": 70, "Tl 6p": 24, "Cl 3p": 1, "La 5d": 1, "the rest": 4}}, "structure": {"cell": {"a": 7.302, "b": 8.197, "c": 12.5, "beta": 121.66}, "sites": [["K", "2a", 0, 0, 0], ["Tl", "4e", 0.2051, 0.0859, 0.7416], ["La", "2d", 0.5, 0, 0.5], ["Cl", "4e", 0.1309, 0.1673, 0.4503], ["Cl", "4e", 0.2664, 0.7098, 0.4255], ["Cl", "4e", 0.4041, 0.0595, 0.2564]], "relaxed_in": "r²SCAN+rVV10", "starting_structure": "a calculated one from the Alexandria database"}, "ground_state": {"method": "r²SCAN+rVV10", "program": "our DFT code", "energy_above_hull_meV_per_atom": 59, "magnetic_order": "none"}, "notes_on_the_results": {"notes": ["Part of Tl 6p lies far down, among the s bands, which pull its lower mark down to −14.2 eV, and can pull its centre too, which comes out at −4.15 eV, so neither is given as a value.", "Part of La 5d lies far down, among the s bands, which pull its lower mark down to −13.9 eV, and can pull its centre too, which comes out at −3.76 eV, so neither is given as a value.", "The highest energy at which K 3p holds most of the states is −11.53 eV, and the next band begins 2.10 eV above that."]}, "run_times": {"this_property": ["Our DFT code, r²SCAN+rVV10 single point with density of states (20 atoms, 36 k-points, 336-point k-mesh for the density of states): 1.9 min on 16 vCPUs (Intel Xeon)."]}}